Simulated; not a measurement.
{"material": "amorphous Ge₂Sc₂O₇ on Si", "family": "amorphous insulators on silicon, germanium and other cubic channels", "design": {"channel": "Si", "host": "Sc", "guest": "Ge", "share": 0.5, "nitrogen": 0}, "what": "one periodic stack of amorphous Ge₂Sc₂O₇ and Si(001), with two interfaces", "formula": "Sc22Ge22O93Si88", "method": "A stack is periodic, with two abrupt interfaces on Si(001), and has no native oxide, interlayer, hydrogen or fixed charge. The insulator has just enough extra anions to take the electrons of the faces' cut bonds. The insulator was melted and quenched between the faces by the learned potential PET-MAD, with every mass set to 25 u, under restraints that keep the channel whole, its back bonds free of anions, the anions apart and the film unpolarised. Then r²SCAN relaxed it for up to about eight steps at one k-point, with the channel's inner planes held, and lined up the two sides by the potentials at their atoms. The insulator's edges are medians over 6 cells of the glass alone, which PET-MAD quenched and r²SCAN relaxed. They are from PBE0 with 1/ε∞ of exact exchange, in one snapshot of PET-MAD's zero-point and 300 K vibrations. The channel's edges are HSE06's at r²SCAN's lattice, with the valence edge raised as spin–orbit coupling raises r²SCAN's. The code is our DFT code, but for the channel's lattice and spin–orbit shift and the glass's ε∞, which are VASP's.", "check_against_measurements": {"summary": "This method failed its check, against internal photoemission from one group on 12 channels and photoemission from seven groups on silicon. Between channels, a change in the insulator's conduction edge over the channel's valence edge was 0.68 eV off (root mean square), where 0.5 was allowed and predicting no change gives 0.70. A change of insulator was 0.69 eV off for electrons, against 0.64, and 0.87 for holes, against 0.92. Without silica, both were about twice as far off as predicting no change. Against internal photoemission, the conduction edges of insulators other than silica lay 0.5 eV too low on silicon, on average, and 0.5 eV too high on germanium. Barriers for holes were 0.7 eV too high on average, and Al₂O₃'s and HfO₂'s on silicon 0.9 to 2.3 eV too high. Nine of the alloy channels weren't compared, SiGe among them. The channel's gap, which the barrier for electrons subtracts, is unchecked, as are the density, the permittivity and the bonds.", "properties": {}}, "caveats": ["The potential feels no long-range field, and it sets where the ions near the interface end up, and so the interface's dipole. Melting eight pairs again in r²SCAN moved their mean barriers by up to 0.7 eV, and the standard errors leave that out.", "A stack has a gap if r²SCAN gives it over 0.3 eV at its one k-point. The others are averaged in, and the mean is unsound if they are the majority.", "By our own rule, a cell is partly crystallised if its cations' strongest Bragg peak is over half a perfect crystal's. Glassy ones have 0.15 to 0.4 of it, and some lie between.", "The hybrid's gaps of these glasses can miss those of real films by about 2 eV either way. Silica's is 9.9 eV against a measured 8.9 (Afanas'ev and Stesmans, 2000)."], "against_photoemission": "This very pair wasn't compared. In the check's LaScO₃ on Si, the insulator's conduction edge over the channel's valence edge is 0.18 eV below one group's measured value, and the barrier for holes is within 0.1 eV of what follows from that group's gap of the insulator. In the check's Sc₂O₃ on Si, the insulator's conduction edge over the channel's valence edge is 0.33 eV below one group's measured value, and the barrier for holes is 0.51 eV above what follows from that group's gap of the insulator. This design may miss by another amount.", "this_stack": {"electron_barrier_ev": 0.246, "hole_barrier_ev": 4.627, "r2scan_gap_at_one_k_point_ev": 0.356}, "mean_of_all_stacks": {"electron_barrier_ev": 1.202, "hole_barrier_ev": 3.672, "percent_with_a_gap": 60.0}, "partly_crystallised": false, "strongest_bragg_peak_of_the_cations": 0.197, "mean_atom_of_the_channel_faces": {"bonds_to_insulator_anions": 2.125, "bonds_to_insulator_cations": 0.0, "bonds_along_the_face": 0.0, "share_with_under_four_bonds": 0.0}, "largest_force_left_ev_angstrom": 0.125, "quench_ps": 14.7, "structure_from_learned_potential": {"lattice_angstrom": [[10.88, 0.0, 0.0], [0.0, 10.88, 0.0], [0.0, 0.0, 31.325]], "sites_fractional": [["Si", 0.0179, 0.0227, 0.434], ["Si", 0.2248, 0.223, 0.4354], ["Si", 0.0298, 0.516, 0.4363], ["Si", 0.234, 0.7285, 0.437], ["Si", 0.5363, 0.0114, 0.4389], ["Si", 0.6607, 0.2461, 0.4562], ["Si", 0.5096, 0.5342, 0.4292], ["Si", 0.7414, 0.6909, 0.4508], ["Si", 0.1268, 0.3715, 0.3911], ["Si", 0.3822, 0.1193, 0.3952], ["Si", 0.1277, 0.8761, 0.393], ["Si", 0.3664, 0.6315, 0.387], ["Si", 0.626, 0.3739, 0.3945], ["Si", 0.8758, 0.1279, 0.3909], ["Si", 0.6248, 0.8754, 0.389], ["Si", 0.8771, 0.626, 0.3946], ["Si", 0.9983, 0.2506, 0.3476], ["Si", 0.2544, 0.9999, 0.349], ["Si", 0.9988, 0.7533, 0.3493], ["Si", 0.2487, 0.4964, 0.3465], ["Si", 0.499, 0.2509, 0.3495], ["Si", 0.7525, 0.0007, 0.348], ["Si", 0.4999, 0.7532, 0.3464], ["Si", 0.7523, 0.4988, 0.3498], ["Si", 0.125, 0.125, 0.3039], ["Si", 0.375, 0.375, 0.3039], ["Si", 0.125, 0.625, 0.3039], ["Si", 0.375, 0.875, 0.3039], ["Si", 0.625, 0.125, 0.3039], ["Si", 0.875, 0.375, 0.3039], ["Si", 0.625, 0.625, 0.3039], ["Si", 0.875, 0.875, 0.3039], ["Si", 0.0, 0.0, 0.2605], ["Si", 0.25, 0.25, 0.2605], ["Si", 0.0, 0.5, 0.2605], ["Si", 0.25, 0.75, 0.2605], ["Si", 0.5, 0.0, 0.2605], ["Si", 0.75, 0.25, 0.2605], ["Si", 0.5, 0.5, 0.2605], ["Si", 0.75, 0.75, 0.2605], ["Si", 0.125, 0.375, 0.2171], ["Si", 0.375, 0.125, 0.2171], ["Si", 0.125, 0.875, 0.2171], ["Si", 0.375, 0.625, 0.2171], ["Si", 0.625, 0.375, 0.2171], ["Si", 0.875, 0.125, 0.2171], ["Si", 0.625, 0.875, 0.2171], ["Si", 0.875, 0.625, 0.2171], ["Si", 0.0, 0.25, 0.1737], ["Si", 0.25, 0.0, 0.1737], ["Si", 0.0, 0.75, 0.1737], ["Si", 0.25, 0.5, 0.1737], ["Si", 0.5, 0.25, 0.1737], ["Si", 0.75, 0.0, 0.1737], ["Si", 0.5, 0.75, 0.1737], ["Si", 0.75, 0.5, 0.1737], ["Si", 0.125, 0.125, 0.1302], ["Si", 0.375, 0.375, 0.1302], ["Si", 0.125, 0.625, 0.1302], ["Si", 0.375, 0.875, 0.1302], ["Si", 0.625, 0.125, 0.1302], ["Si", 0.875, 0.375, 0.1302], ["Si", 0.625, 0.625, 0.1302], ["Si", 0.875, 0.875, 0.1302], ["Si", 0.9968, 0.0033, 0.0879], ["Si", 0.2578, 0.2434, 0.0862], ["Si", 0.0035, 0.4953, 0.0854], ["Si", 0.2541, 0.7457, 0.0869], ["Si", 0.5067, 0.9971, 0.0853], ["Si", 0.7541, 0.2466, 0.0843], ["Si", 0.5004, 0.4999, 0.0858], ["Si", 0.757, 0.7449, 0.0866], ["Si", 0.1326, 0.3681, 0.0431], ["Si", 0.3867, 0.1212, 0.0403], ["Si", 0.1256, 0.8763, 0.0492], ["Si", 0.3747, 0.6238, 0.0403], ["Si", 0.6293, 0.3754, 0.0425], ["Si", 0.8808, 0.1215, 0.0387], ["Si", 0.6386, 0.8736, 0.0425], ["Si", 0.8828, 0.6219, 0.0413], ["Si", 0.0402, 0.2181, 0.9983], ["Si", 0.2366, 0.0038, 0.0037], ["Si", 0.0009, 0.7675, 0.0021], ["Si", 0.2699, 0.4725, 0.9973], ["Si", 0.4895, 0.2729, 0.9967], ["Si", 0.7867, 0.9662, 0.9949], ["Si", 0.5301, 0.7304, 0.0015], ["Si", 0.734, 0.5186, 0.9981], ["O", 0.2752, 0.5395, 0.8445], ["O", 0.3515, 0.6043, 0.759], ["O", 0.7333, 0.0056, 0.9478], ["O", 0.3113, 0.7113, 0.9027], ["Sc", 0.6586, 0.2031, 0.7401], ["Ge", 0.2681, 0.4955, 0.7908], ["Ge", 0.3736, 0.8497, 0.927], ["Ge", 0.7469, 0.0956, 0.5788], ["O", 0.6858, 0.1319, 0.8698], ["O", 0.4322, 0.3509, 0.5495], ["O", 0.423, 0.1813, 0.6542], ["Sc", 0.9753, 0.6674, 0.784], ["Sc", 0.6916, 0.7031, 0.5431], ["O", 0.8539, 0.8119, 0.5506], ["O", 0.0059, 0.9944, 0.7414], ["O", 0.1312, 0.6226, 0.4486], ["Sc", 0.3873, 0.8669, 0.5233], ["Ge", 0.6928, 0.9864, 0.6696], ["O", 0.7771, 0.0486, 0.5275], ["O", 0.0426, 0.7314, 0.8407], ["O", 0.8951, 0.8656, 0.9852], ["O", 0.8241, 0.8122, 0.7704], ["O", 0.659, 0.515, 0.5601], ["O", 0.8922, 0.926, 0.8785], ["O", 0.482, 0.6964, 0.8311], ["Sc", 0.5166, 0.5239, 0.7134], ["O", 0.7555, 0.1985, 0.7914], ["O", 0.6505, 0.9005, 0.863], ["O", 0.2028, 0.8651, 0.6602], ["O", 0.9189, 0.1988, 0.874], ["Ge", 0.8, 0.2572, 0.8408], ["O", 0.444, 0.4919, 0.4748], ["O", 0.6555, 0.58, 0.6773], ["O", 0.379, 0.3725, 0.9896], ["O", 0.3374, 0.8377, 0.7459], ["O", 0.3228, 0.3495, 0.7788], ["O", 0.779, 0.606, 0.4923], ["O", 0.5179, 0.2437, 0.4744], ["O", 0.9947, 0.3438, 0.7273], ["Sc", 0.8395, 0.4455, 0.5161], ["O", 0.2691, 0.2893, 0.4808], ["O", 0.9033, 0.3816, 0.8172], ["Ge", 0.8672, 0.9307, 0.7342], ["O", 0.259, 0.4118, 0.6085], ["O", 0.0042, 0.4542, 0.895], ["O", 0.5507, 0.9145, 0.6615], ["O", 0.0706, 0.6926, 0.7329], ["Sc", 0.5024, 0.0365, 0.8462], ["O", 0.1215, 0.1216, 0.4514], ["O", 0.6714, 0.1582, 0.6684], ["O", 0.1406, 0.1099, 0.9877], ["O", 0.7158, 0.3739, 0.8678], ["O", 0.7493, 0.3025, 0.4916], ["Sc", 0.8822, 0.8094, 0.6163], ["O", 0.588, 0.3716, 0.6221], ["O", 0.478, 0.972, 0.484], ["O", 0.4119, 0.9561, 0.8898], ["Ge", 0.9148, 0.2668, 0.6389], ["O", 0.9821, 0.4503, 0.479], ["O", 0.589, 0.129, 0.5844], ["O", 0.4481, 0.2155, 0.8544], ["O", 0.0501, 0.3274, 0.6135], ["O", 0.4941, 0.1208, 0.7461], ["Sc", 0.51, 0.7564, 0.6194], ["O", 0.7299, 0.8246, 0.4787], ["O", 0.213, 0.9258, 0.5507], ["O", 0.2123, 0.5022, 0.9513], ["Sc", 0.7699, 0.5335, 0.6221], ["Ge", 0.3847, 0.0004, 0.7581], ["Ge", 0.5208, 0.4537, 0.5783], ["O", 0.7092, 0.7162, 0.6086], ["Ge", 0.1976, 0.2723, 0.6298], ["O", 0.1052, 0.4973, 0.7839], ["O", 0.8259, 0.2296, 0.5928], ["O", 0.2031, 0.267, 0.6855], ["Ge", 0.8403, 0.9123, 0.5074], ["O", 0.7955, 0.6765, 0.8433], ["O", 0.0401, 0.9091, 0.6017], ["Sc", 0.0814, 0.157, 0.7205], ["Sc", 0.2244, 0.7302, 0.7019], ["O", 0.9665, 0.947, 0.4764], ["O", 0.2757, 0.9172, 0.9635], ["O", 0.166, 0.6799, 0.5882], ["O", 0.4987, 0.7925, 0.9551], ["O", 0.5985, 0.6501, 0.4431], ["O", 0.5448, 0.2418, 0.9506], ["O", 0.3039, 0.7731, 0.4791], ["O", 0.0941, 0.7178, 0.9666], ["Sc", 0.3353, 0.0074, 0.6523], ["Ge", 0.4436, 0.7452, 0.7763], ["O", 0.5154, 0.9, 0.7891], ["O", 0.558, 0.3526, 0.7297], ["Sc", 0.9897, 0.521, 0.6996], ["Ge", 0.5629, 0.2156, 0.631], ["Ge", 0.4021, 0.6062, 0.8713], ["O", 0.9293, 0.6362, 0.6449], ["O", 0.4362, 0.5713, 0.6032], ["Ge", 0.0957, 0.0433, 0.5641], ["O", 0.8607, 0.4061, 0.6598], ["Ge", 0.0335, 0.2936, 0.8979], ["Ge", 0.3202, 0.5284, 0.6456], ["O", 0.1646, 0.5625, 0.6664], ["O", 0.9581, 0.1473, 0.6712], ["Sc", 0.3809, 0.2634, 0.716], ["O", 0.8155, 0.8507, 0.6841], ["O", 0.3647, 0.8704, 0.6052], ["O", 0.6626, 0.0983, 0.4448], ["O", 0.9188, 0.6702, 0.9148], ["Sc", 0.2754, 0.2161, 0.8276], ["O", 0.2853, 0.0649, 0.7167], ["O", 0.5279, 0.7726, 0.5531], ["O", 0.1751, 0.2601, 0.8767], ["O", 0.1119, 0.2167, 0.7855], ["Sc", 0.8274, 0.5117, 0.8945], ["Ge", 0.9129, 0.7672, 0.871], ["Sc", 0.5504, 0.3178, 0.8936], ["O", 0.0001, 0.2684, 0.952], ["Ge", 0.7516, 0.9983, 0.8925], ["Sc", 0.0613, 0.5386, 0.6037], ["O", 0.7768, 0.4706, 0.952], ["Ge", 0.021, 0.3498, 0.7822], ["O", 0.2163, 0.1176, 0.612], ["O", 0.4925, 0.4969, 0.8934], ["O", 0.3887, 0.6661, 0.6719], ["Sc", 0.7456, 0.6877, 0.7159], ["Sc", 0.1136, 0.6113, 0.9169], ["O", 0.3307, 0.0457, 0.8084], ["O", 0.7761, 0.9805, 0.6186], ["Ge", 0.1939, 0.833, 0.6012], ["O", 0.8621, 0.575, 0.7416], ["O", 0.7336, 0.022, 0.7255], ["O", 0.6292, 0.6239, 0.9895], ["O", 0.9022, 0.5096, 0.5735], ["O", 0.3857, 0.4289, 0.6835], ["Ge", 0.4127, 0.3458, 0.4942], ["O", 0.5861, 0.6855, 0.7544], ["Sc", 0.6692, 0.7841, 0.8157]]}, "structure_after_r2scan": {"lattice_angstrom": [[10.88, 0.0, 0.0], [0.0, 10.88, 0.0], [0.0, 0.0, 31.325]], "sites_fractional": [["Si", 0.0143, 0.0226, 0.4332], ["Si", 0.2215, 0.2229, 0.4347], ["Si", 0.0275, 0.5161, 0.4356], ["Si", 0.2299, 0.7286, 0.4363], ["Si", 0.5321, 0.0133, 0.4372], ["Si", 0.6509, 0.2534, 0.4554], ["Si", 0.5009, 0.5369, 0.4296], ["Si", 0.7292, 0.7111, 0.4452], ["Si", 0.1254, 0.3716, 0.3908], ["Si", 0.3792, 0.1203, 0.3951], ["Si", 0.1238, 0.8754, 0.3921], ["Si", 0.3635, 0.6352, 0.3856], ["Si", 0.6193, 0.3777, 0.3936], ["Si", 0.873, 0.1247, 0.3895], ["Si", 0.6316, 0.8656, 0.3927], ["Si", 0.876, 0.6244, 0.3955], ["Si", 0.9975, 0.2501, 0.3477], ["Si", 0.2527, 1.0, 0.349], ["Si", 0.9962, 0.7501, 0.3492], ["Si", 0.2476, 0.4961, 0.3464], ["Si", 0.4965, 0.2501, 0.3493], ["Si", 0.7478, 0.9966, 0.3485], ["Si", 0.502, 0.7553, 0.3468], ["Si", 0.7518, 0.4998, 0.3502], ["Si", 0.125, 0.125, 0.3039], ["Si", 0.375, 0.375, 0.3039], ["Si", 0.125, 0.625, 0.3039], ["Si", 0.375, 0.875, 0.3039], ["Si", 0.625, 0.125, 0.3039], ["Si", 0.875, 0.375, 0.3039], ["Si", 0.625, 0.625, 0.3039], ["Si", 0.875, 0.875, 0.3039], ["Si", 0.0, 0.0, 0.2605], ["Si", 0.25, 0.25, 0.2605], ["Si", 0.0, 0.5, 0.2605], ["Si", 0.25, 0.75, 0.2605], ["Si", 0.5, 0.0, 0.2605], ["Si", 0.75, 0.25, 0.2605], ["Si", 0.5, 0.5, 0.2605], ["Si", 0.75, 0.75, 0.2605], ["Si", 0.125, 0.375, 0.2171], ["Si", 0.375, 0.125, 0.2171], ["Si", 0.125, 0.875, 0.2171], ["Si", 0.375, 0.625, 0.2171], ["Si", 0.625, 0.375, 0.2171], ["Si", 0.875, 0.125, 0.2171], ["Si", 0.625, 0.875, 0.2171], ["Si", 0.875, 0.625, 0.2171], ["Si", 0.0, 0.25, 0.1737], ["Si", 0.25, 0.0, 0.1737], ["Si", 0.0, 0.75, 0.1737], ["Si", 0.25, 0.5, 0.1737], ["Si", 0.5, 0.25, 0.1737], ["Si", 0.75, 0.0, 0.1737], ["Si", 0.5, 0.75, 0.1737], ["Si", 0.75, 0.5, 0.1737], ["Si", 0.125, 0.125, 0.1302], ["Si", 0.375, 0.375, 0.1302], ["Si", 0.125, 0.625, 0.1302], ["Si", 0.375, 0.875, 0.1302], ["Si", 0.625, 0.125, 0.1302], ["Si", 0.875, 0.375, 0.1302], ["Si", 0.625, 0.625, 0.1302], ["Si", 0.875, 0.875, 0.1302], ["Si", 0.9944, 0.0054, 0.0884], ["Si", 0.2551, 0.2451, 0.0862], ["Si", 0.0012, 0.4973, 0.0857], ["Si", 0.2518, 0.7479, 0.087], ["Si", 0.5039, 0.9988, 0.0854], ["Si", 0.7515, 0.249, 0.0846], ["Si", 0.4989, 0.5015, 0.0858], ["Si", 0.7527, 0.7481, 0.0869], ["Si", 0.1279, 0.3694, 0.0433], ["Si", 0.3827, 0.1217, 0.0401], ["Si", 0.1216, 0.8785, 0.0496], ["Si", 0.3705, 0.6246, 0.0402], ["Si", 0.6274, 0.3773, 0.0422], ["Si", 0.8754, 0.1224, 0.0392], ["Si", 0.6328, 0.8751, 0.0421], ["Si", 0.8768, 0.6239, 0.0425], ["Si", 0.0331, 0.2199, 0.9998], ["Si", 0.2284, 0.0083, 0.0043], ["Si", 0.992, 0.7705, 0.0047], ["Si", 0.2682, 0.471, 0.9986], ["Si", 0.4869, 0.2735, 0.998], ["Si", 0.7816, 0.9672, 0.9958], ["Si", 0.524, 0.7314, 0.0017], ["Si", 0.7294, 0.5244, 0.9989], ["O", 0.2655, 0.5418, 0.8456], ["O", 0.3372, 0.6088, 0.7601], ["O", 0.7239, 0.0099, 0.9489], ["O", 0.2965, 0.7169, 0.9032], ["Sc", 0.6478, 0.2156, 0.7409], ["Ge", 0.2551, 0.5008, 0.7919], ["Ge", 0.3622, 0.8541, 0.9284], ["Ge", 0.735, 0.1097, 0.5777], ["O", 0.6743, 0.1462, 0.8714], ["O", 0.4219, 0.3582, 0.5487], ["O", 0.4096, 0.1938, 0.6536], ["Sc", 0.9573, 0.6771, 0.7814], ["Sc", 0.6828, 0.7153, 0.5392], ["O", 0.8453, 0.8258, 0.5508], ["O", 0.9911, 0.0034, 0.7391], ["O", 0.1305, 0.621, 0.4481], ["Sc", 0.3776, 0.8734, 0.5218], ["Ge", 0.6779, 0.0027, 0.6687], ["O", 0.771, 0.0614, 0.5272], ["O", 0.0238, 0.7654, 0.8312], ["O", 0.8897, 0.8674, 0.9841], ["O", 0.8032, 0.8232, 0.7687], ["O", 0.6426, 0.5296, 0.5584], ["O", 0.8803, 0.9415, 0.8781], ["O", 0.4672, 0.7044, 0.8318], ["Sc", 0.5016, 0.5333, 0.7126], ["O", 0.7451, 0.2128, 0.7923], ["O", 0.6395, 0.9167, 0.8621], ["O", 0.1958, 0.8722, 0.6601], ["O", 0.9075, 0.212, 0.8734], ["Ge", 0.7865, 0.2722, 0.842], ["O", 0.4284, 0.4947, 0.4737], ["O", 0.6353, 0.5986, 0.6746], ["O", 0.3779, 0.3732, 0.9889], ["O", 0.3207, 0.8419, 0.7481], ["O", 0.3079, 0.3542, 0.7799], ["O", 0.7754, 0.6233, 0.4891], ["O", 0.509, 0.2471, 0.4742], ["O", 0.9776, 0.3604, 0.728], ["Sc", 0.83, 0.4605, 0.5121], ["O", 0.2603, 0.2871, 0.4811], ["O", 0.8866, 0.4007, 0.8175], ["Ge", 0.8516, 0.9403, 0.733], ["O", 0.2567, 0.4094, 0.61], ["O", 0.9968, 0.4599, 0.8967], ["O", 0.5359, 0.9294, 0.6612], ["O", 0.053, 0.6962, 0.7296], ["Sc", 0.4876, 0.0472, 0.8478], ["O", 0.1181, 0.1212, 0.4498], ["O", 0.6556, 0.1731, 0.668], ["O", 0.1346, 0.1147, 0.987], ["O", 0.703, 0.388, 0.8689], ["O", 0.7386, 0.3136, 0.4906], ["Sc", 0.8676, 0.8223, 0.6156], ["O", 0.5742, 0.386, 0.621], ["O", 0.4719, 0.9739, 0.4827], ["O", 0.4, 0.9564, 0.8894], ["Ge", 0.8986, 0.282, 0.6382], ["O", 0.9791, 0.4529, 0.4789], ["O", 0.5773, 0.1424, 0.5838], ["O", 0.4324, 0.224, 0.8568], ["O", 0.0393, 0.34, 0.6163], ["O", 0.4863, 0.1335, 0.7501], ["Sc", 0.5004, 0.761, 0.6173], ["O", 0.7177, 0.8371, 0.4806], ["O", 0.2036, 0.936, 0.5515], ["O", 0.2121, 0.4995, 0.9519], ["Sc", 0.7544, 0.5468, 0.6193], ["Ge", 0.3792, 0.006, 0.7593], ["Ge", 0.5056, 0.4657, 0.5765], ["O", 0.6982, 0.7287, 0.6065], ["Ge", 0.1862, 0.2769, 0.6315], ["O", 0.0926, 0.5087, 0.7856], ["O", 0.8138, 0.2434, 0.5919], ["O", 0.1888, 0.2656, 0.6874], ["Ge", 0.832, 0.9239, 0.5068], ["O", 0.7841, 0.6929, 0.8429], ["O", 0.0307, 0.9189, 0.6031], ["Sc", 0.0552, 0.1738, 0.7212], ["Sc", 0.2122, 0.7386, 0.7021], ["O", 0.9611, 0.9517, 0.4766], ["O", 0.2603, 0.9232, 0.9625], ["O", 0.1551, 0.6892, 0.588], ["O", 0.4877, 0.7933, 0.955], ["O", 0.5906, 0.6471, 0.4457], ["O", 0.5422, 0.2437, 0.9512], ["O", 0.2957, 0.7747, 0.4792], ["O", 0.0845, 0.7119, 0.9702], ["Sc", 0.3333, 0.0123, 0.6526], ["Ge", 0.4276, 0.7496, 0.7774], ["O", 0.5026, 0.9065, 0.7882], ["O", 0.5456, 0.362, 0.7286], ["Sc", 0.9709, 0.5353, 0.697], ["Ge", 0.5483, 0.2302, 0.6301], ["Ge", 0.3896, 0.6126, 0.8729], ["O", 0.9164, 0.6478, 0.6422], ["O", 0.4196, 0.58, 0.6029], ["Ge", 0.0862, 0.0526, 0.5661], ["O", 0.842, 0.4205, 0.6585], ["Ge", 0.0215, 0.2994, 0.9008], ["Ge", 0.3049, 0.5328, 0.6462], ["O", 0.1485, 0.5677, 0.6643], ["O", 0.9349, 0.1642, 0.6722], ["Sc", 0.3701, 0.2686, 0.7175], ["O", 0.7988, 0.8624, 0.683], ["O", 0.356, 0.8754, 0.6054], ["O", 0.6557, 0.105, 0.4441], ["O", 0.9245, 0.6825, 0.9095], ["Sc", 0.2608, 0.2219, 0.8296], ["O", 0.2912, 0.0652, 0.7154], ["O", 0.5159, 0.7779, 0.5524], ["O", 0.1612, 0.263, 0.8785], ["O", 0.0926, 0.2303, 0.7859], ["Sc", 0.822, 0.5246, 0.8953], ["Ge", 0.9068, 0.7852, 0.8681], ["Sc", 0.54, 0.325, 0.8959], ["O", 0.9848, 0.2699, 0.9539], ["Ge", 0.7403, 0.0116, 0.8937], ["Sc", 0.0455, 0.5514, 0.6017], ["O", 0.7763, 0.4814, 0.9522], ["Ge", 0.0044, 0.365, 0.7832], ["O", 0.2043, 0.1237, 0.6131], ["O", 0.4845, 0.5066, 0.8942], ["O", 0.3723, 0.6708, 0.6725], ["Sc", 0.7229, 0.7032, 0.7151], ["Sc", 0.1098, 0.6115, 0.9209], ["O", 0.3187, 0.0551, 0.8083], ["O", 0.7619, 0.995, 0.618], ["Ge", 0.1845, 0.8419, 0.6013], ["O", 0.8411, 0.5889, 0.7384], ["O", 0.7219, 0.0366, 0.7241], ["O", 0.6244, 0.6281, 0.9877], ["O", 0.8871, 0.5197, 0.5719], ["O", 0.3662, 0.4364, 0.6861], ["Ge", 0.4026, 0.348, 0.4933], ["O", 0.5676, 0.6905, 0.754], ["Sc", 0.6539, 0.7946, 0.817]]}, "definitions": "The barrier for holes is the channel's valence edge less the insulator's, and that for electrons is the insulator's conduction edge less the channel's. By our own rule, the glass's valence edge passes over one filled level for every 20 anions, which in oxides usually puts it 0.2 to 0.7 eV under the highest, and with nitrogen can put it further. Its conduction edge passes over up to as many empty levels that are spread over fewer than ten atoms.", "run_times": ["r²SCAN and HSE06 on the channel's crystal in our DFT code (8 atoms): 26 s on 16 vCPUs (Intel Xeon).", "melt, quench and vibrations of the glass with PET-MAD, 6 runs (110 atoms): 2,510 to 2,590 s each on 4 vCPUs (AMD EPYC).", "r²SCAN relaxation of the glass in our DFT code, 6 runs (110 atoms): 174 to 908 s each on 16 vCPUs (AMD EPYC, Intel Xeon).", "levels of the glass in our DFT code, once with HSE06 and twice with dielectric-dependent PBE0, 6 runs (110 atoms): 329 to 1,428 s each on 16 vCPUs (AMD EPYC).", "melt and quench of the insulator on the channel with PET-MAD, 10 runs (225 atoms): 663 to 1,598 s each on 16 vCPUs (AMD EPYC, Intel Xeon).", "r²SCAN relaxation of the stack in our DFT code, 10 runs (225 atoms): 135 to 292 s each on 16 vCPUs (AMD EPYC, Intel Xeon)."]}